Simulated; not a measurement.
{"formula": "Tl2TeBr6", "space_group": "P4/mnc", "property": "the band gap in the modified Becke–Johnson potential, a semilocal stand-in for a hybrid", "method": {"name": "the mBJ potential, starting from the crystal as relaxed in r²SCAN+rVV10", "program": "VASP 6.6.1", "run_in": "mBJ", "in_general": "Tran and Blaha's potential (2009) is made for gaps. It is self-consistent on the ground state's structure and magnetic order, without spin–orbit coupling. In our tests against measured gaps, it erred by 0.2 eV without bias for 29 common s–p semiconductors, where r²SCAN was 0.55 too low. mBJ averaged 0.7 too low for wide-gap insulators, 0.4 for empty d shells and 1.3 for copper(I). Open d shells can be far off. VASP gives the potential and its levels, and our own scripts find the band edges.", "caveats": ["The authors of mBJ fitted its two parameters to the measured band gaps of 23 solids, and this crystal may have been among them."]}, "structure": {"cell": {"a": 7.28, "c": 10.987}, "sites": [["Tl", "4d", 0, 0.5, 0.25], ["Te", "2a", 0, 0, 0], ["Br", "4e", 0, 0, 0.2476], ["Br", "8h", 0.2052, 0.3097, 0]], "relaxed_in": "r²SCAN+rVV10", "starting_structure": "a measured one from the Crystallography Open Database"}, "values": {"band_gap_in_mBJ_in_eV": 2.44, "excess_of_the_least_direct_gap_over_the_band_gap_in_mBJ_in_eV": 0.16}, "notes_on_the_results": {"notes": ["Band gap in mBJ, by VASP, on the structure that r²SCAN+rVV10 gave: 2.44 eV, indirect, from M to R. The least direct gap is 2.61 eV, at R.", "The potential's strength c, which follows from the cell's mean of |∇ρ|/ρ, is 1.29. Becke and Johnson's own potential has c = 1.", "Band gap in r²SCAN+rVV10 itself, by our DFT code in the ground state: 2.21 eV, indirect, from M to R."]}, "run_times": {"this_calculation": ["VASP, mBJ ground state and band-edge search (18 atoms, 36 k-points): 56 min on 16 vCPUs (AMD EPYC)."]}}